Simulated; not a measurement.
{"formula": "Na3Sb", "space_group": "P6_3/mmc", "property": "electric field gradients and quadrupole couplings", "method": {"name": "r²SCAN+rVV10", "program": "dft", "known_error": "In our tests on 74 crystals, 83 quadrupole couplings of various elements lay typically 10% from the measured ones, and within 25% four times in five, though small ones can be far off."}, "notes": ["The gradients are for atoms at rest. Vzz is the tensor's principal value of largest size. A coupling is the size of eQVzz/h, for the isotope's tabulated quadrupole moment Q (Stone, IAEA, INDC(NDS)-0833, 2021). A site's number counts its element's sites in the structure's order.", "Spin–orbit coupling is left out, which can move the gradients at and beside Sb. In our tests it moved some heavy elements' by next to nothing, and Bi's in Bi₂Se₃ by over half.", "The remaining notes are on the crystal's structure and ground state.", "Without spin–orbit coupling, a narrow gap in r²SCAN+rVV10 of a compound of Sb, Te, Hg or Tl can be too wide as well as too narrow.", "With spin–orbit coupling a gap in r²SCAN+rVV10 is usually too narrow, so it needn't be nearer the real one than the gap without."], "values": {"sites": {"Na1": {"Vzz_1e21_V_per_m2": 1.92, "asymmetry": 0.0, "isotope": "23Na", "quadrupole_coupling_size_MHz": 4.83, "highest_NQR_line_MHz": 2.42}, "Na2": {"Vzz_1e21_V_per_m2": -0.6, "asymmetry": 0.0, "isotope": "23Na", "quadrupole_coupling_size_MHz": 1.5, "highest_NQR_line_MHz": 0.749}, "Sb": {"Vzz_1e21_V_per_m2": 2.89, "asymmetry": 0.0, "Vzz_axis": "along c (towards a neighbouring Na)", "isotope": "121Sb", "quadrupole_coupling_size_MHz": 38.0, "highest_NQR_line_MHz": 11.4}}}, "structure": {"cell": {"a": 5.305, "c": 9.436}, "sites": [["Na", "2b", 0, 0, 0.25], ["Na", "4f", "1/3", "2/3", 0.5832], ["Sb", "2c", "1/3", "2/3", 0.25]], "relaxed_in": "r²SCAN+rVV10", "starting_structure": "a measured one from the Crystallography Open Database"}, "ground_state": {"method": "r²SCAN+rVV10", "program": "dft", "energy_above_hull_meV_per_atom": 0, "magnetic_order": "none"}, "notes_on_the_results": {"notes": ["By Löwdin's projections, Sb's p orbital along the axis of Vzz holds 1.58 electrons, and the two across it 1.60 each on average. These counts move charge from anions to cations, so they compare only between sites with like neighbours, and to about 0.03 electron. In our tests an imbalance of under 0.2 electron followed the gradient poorly."]}, "run_times": {"this_property": ["r²SCAN+rVV10 single point with electric field gradients (8 atoms, 196 k-points): 10 s on 4 vCPUs (AMD EPYC).", "r²SCAN+rVV10 single point (8 atoms, 196 k-points): 14 s on 4 vCPUs (AMD EPYC).", "Together these used 96 vCPU-seconds."]}}